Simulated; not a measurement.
{"formula": "SrLaGaO4", "space_group": "I4mm", "property": "point defect", "of": {"defect": "Fe on Ga's site"}, "method": {"name": "HSE06 supercell at one k-point, with the atoms held where r²SCAN left them after a search in PBEsol, and corrected for its size", "program": "VASP 6.6.1, with our DFT code for the band gap and the permittivities, and pydefect 0.10.1 for the correction", "known_error": "Twelve levels of V to Ni in five semiconductors, none an oxide or halide, lay 0.2 eV too near the valence band on average and up to 0.75."}, "notes": ["Charges from +3 to −3 were calculated, in a supercell of 63 atoms whose images lie 10.3 Å apart. There, at one mean-value k-point, away from Γ, VASP relaxed 36 defect structures with PBEsol, and then, with r²SCAN, the best at each charge that the defect held. A relaxation stops, often at its first step in the second functional, once it is predicted to gain under 4 meV more in the first or 8 meV in the second, and that gain is counted. One that runs out of steps may have up to 50 meV left. The size correction (after Kumagai and Oba) uses a static permittivity of 21 to 29 by axis.", "VASP then ran HSE06 on five of the defect's structures and on the perfect cell, with the atoms held. Those are the states that were stable in r²SCAN or might become so, with any other spin that lay lowest in PBEsol but that neither of the two could hold, and the hybrid hasn't tested any other charge. The valence-band top is the perfect cell's highest level, moved by r²SCAN's step from its k-point to the true top, and the gap of 4.8 eV is HSE06's by our DFT code.", "Where Fe has a partly filled d or f shell, its levels are less sure, since its structures and spins come from semilocal functionals, and a hybrid too can misplace such a shell. Much of the conduction-band bottom lies on La, whose 4f levels r²SCAN misplaces, so the defect's levels are less sure than usual.", "Only the nearest neighbours are listed, so longer bonds may be left out.", "The remaining notes are on the crystal's structure and ground state.", "The gap in r²SCAN is typically 20 to 30% too narrow, by our tests."], "caution": "Some of these results are doubtful; see the notes after them.", "values": {"host_band_gap_eV": 4.79, "stable_charges": [2, 1, 0, -1], "transition_levels": [{"charges": "+2/+1", "above_valence_band_eV": 0.86, "below_conduction_band_eV": 3.92}, {"charges": "+1/0", "above_valence_band_eV": 1.24, "below_conduction_band_eV": 3.55}, {"charges": "0/-1", "above_valence_band_eV": 3.57, "below_conduction_band_eV": 1.21}]}, "structure": {"cell": {"a": 3.849, "c": 12.575}, "sites": [["Sr", "2a", 0, 0, 0], ["La", "2a", 0, 0, 0.2836], ["Ga", "2a", 0, 0, 0.6353], ["O", "2a", 0, 0, 0.4739], ["O", "2a", 0, 0, 0.8068], ["O", "4b", 0, 0.5, 0.147]], "relaxed_in": "r²SCAN", "starting_structure": "a calculated one from the Materials Project"}, "ground_state": {"method": "r²SCAN", "program": "our DFT code", "energy_above_hull_meV_per_atom": 0, "magnetic_order": "none"}, "notes_on_the_results": {"notes": ["As the Fermi level rises through the gap, the defect's charge goes from +2 to +1, then 0, then −1. (+2/+1) lies 0.86 eV above the valence-band top and 3.92 eV below the conduction-band bottom. (+1/0) lies 1.24 eV above the valence-band top and 3.55 eV below the conduction-band bottom. (0/−1) lies 3.57 eV above the valence-band top and 1.21 eV below the conduction-band bottom.", "Counting from the valence-band top, the study from r²SCAN's energies, in the same gap, has (+2/+1) at 1.57 eV; (+1/0) at 1.98 eV; (0/−1) at 3.88 eV.", "At a charge of −1, with four unpaired electrons and 91% of the atoms' spin on one Fe, it has 6 O at 1.96 to 2.23 Å, where Ga had 6 O at 1.93 to 2.16 Å. At a charge of 0, with five unpaired electrons and 85% of the atoms' spin on one Fe, it has 6 O at 1.95 to 2.22 Å, where Ga had 6 O at 1.93 to 2.16 Å. At a charge of +1, with four unpaired electrons and 88% of the atoms' spin on one Fe, it has 6 O at 1.84 to 2.19 Å, where Ga had 6 O at 1.93 to 2.16 Å. At a charge of +2, with three unpaired electrons and 91% of the atoms' spin on one Fe, it has 6 O at 1.83 to 2.01 Å, where Ga had 6 O at 1.93 to 2.16 Å.", "In HSE06 some of the charge is in a band at a charge of +3, so that state is left out.", "In r²SCAN another spin lay about as low at a charge of +1. The hybrid may not have been run with that spin, so such a charge may be more stable than it seems here.", "HSE06 often makes so wide a gap too narrow, by a few tenths of an eV or, in the widest, by over 2 eV, so levels may lie further from one edge or both than is given, and one just inside the true gap may be missed."]}, "run_times": {"this_property": ["Our DFT code, r²SCAN single point (7 atoms, 100 k-points): 5 s on 4 vCPUs (Intel Xeon).", "Our DFT code, HSE06 single point with band energies (7 atoms, 75 k-points, bands at 4 k-points): 23 s on 16 vCPUs (Intel Xeon).", "Our DFT code, r²SCAN single point with band energies (7 atoms, 243 k-points, bands at 4 k-points): 5 s on 4 vCPUs (Intel Xeon).", "Our DFT code, r²SCAN DFPT Γ-point phonons, permittivity and Born charges with their ground state (7 atoms, 100 k-points, further k-points of its own for the field's response): 29 s on 4 vCPUs (AMD EPYC).", "pydefect, finite-size charge corrections, 44 runs: 2 to 3 s each on 4 vCPUs, summing to 1.9 min.", "Its runs, timed or not, include those on the perfect crystal, and the semilocal search for the defect's structures."]}}